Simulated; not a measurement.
{"formula": "Ag2In2TeSe3", "space_group": "C2", "property": "electric field gradients and quadrupole couplings", "method": {"name": "r²SCAN+rVV10", "program": "dft", "known_error": "In our tests on 74 crystals, 83 quadrupole couplings of various elements lay typically 10% from the measured ones, and within 25% four times in five, though small ones can be far off."}, "notes": ["The gradients are for atoms at rest. Vzz is the tensor's principal value of largest size. A coupling is the size of eQVzz/h, for the isotope's tabulated quadrupole moment Q (Stone, IAEA, INDC(NDS)-0833, 2021). A site's number counts its element's sites in the structure's order.", "Spin–orbit coupling is left out, which can move the gradients at and beside In and Te. In our tests it moved some heavy elements' by next to nothing, and Bi's in Bi₂Se₃ by over half.", "The remaining notes are on the crystal's structure and ground state.", "The ground state's two gaps alone don't show whether spin–orbit coupling has inverted the bands.", "r²SCAN+rVV10 puts Cu's and Ag's filled d levels too high, so such a compound's gap is typically 0.6 to 1.1 eV too narrow, and can close."], "caution": "Some of these results are doubtful; see the notes after them.", "values": {"sites": {"Ag": {"Vzz_1e21_V_per_m2": 2.39, "asymmetry": 0.48}, "In": {"Vzz_1e21_V_per_m2": 0.65, "asymmetry": 0.32, "Vzz_axis": "at 87° to its shortest bond (to Se)", "isotope": "115In", "quadrupole_coupling_size_MHz": 12.2, "highest_NQR_line_MHz": 2.02}, "Te": {"Vzz_1e21_V_per_m2": -26.4, "asymmetry": 0.67}, "Se1": {"Vzz_1e21_V_per_m2": -14.6, "asymmetry": 0.92}, "Se2": {"Vzz_1e21_V_per_m2": -16.7, "asymmetry": 0.62}}}, "structure": {"cell": {"a": 13.485, "b": 6.165, "c": 6.248, "beta": 116.81}, "sites": [["Ag", "4c", 0.1331, 0, 0.8679], ["In", "4c", 0.1272, 0.5196, 0.3848], ["Te", "2a", 0, 0.2526, 0], ["Se", "2b", 0, 0.7603, 0.5], ["Se", "4c", 0.2507, 0.2659, 0.7412]], "relaxed_in": "r²SCAN+rVV10", "starting_structure": "a calculated one from the Open Quantum Materials Database"}, "ground_state": {"method": "r²SCAN+rVV10", "program": "dft", "energy_above_hull_meV_per_atom": 8, "magnetic_order": "none"}, "notes_on_the_results": {"notes": ["By Löwdin's projections, In's p orbital along the axis of Vzz holds 0.52 electrons, and the two across it 0.54 each on average. These counts move charge from anions to cations, so they compare only between sites with like neighbours, and to about 0.03 electron. In our tests an imbalance of under 0.2 electron followed the gradient poorly.", "Where the asymmetry is near 1, Vzz's sign and axis say little."]}, "run_times": {"this_property": ["r²SCAN+rVV10 single point with electric field gradients (8 atoms, 180 k-points): 58 s on 4 vCPUs (Intel Xeon).", "r²SCAN+rVV10 single point (8 atoms, 180 k-points): 50 s on 4 vCPUs (AMD EPYC).", "Together these used 7.2 vCPU-minutes."]}}